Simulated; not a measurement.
{"material": "Sc on BP(110)", "family": "semiconductors under one contact", "design": {"semiconductor": "BP", "face": "(110)", "contact": "Sc"}, "name": "Sc on BP(110)", "semiconductor": "BP", "semiconductor_face": "(110)", "contact": "Sc", "contact_structure": "hcp", "contact_space_group": "P6_3/mmc", "spin": "none, so any magnetic order is left out", "terminating_element": null, "segregated_element": null, "method": "Periodic cells of alternating semiconductor and contact, each with two interfaces and its own orientation of the contact, which takes the strain. The learned potential PET-MAD chose each cell's endings and arrangement. Our DFT code then relaxed all but the semiconductor's middle in r²SCAN (PAW, 480 eV). A barrier joins r²SCAN's Fermi level to the bulk's HSE06 band edges through the electrostatic potential in that middle, with spin–orbit coupling in the valence edge. It and the interface energy are means of the cell's two interfaces. The interface energy is against the bulk semiconductor and the strained contact, whose strain energy is the learned potential's, at the chemical potentials given, which are in the middle of any range that is left free, and against the pure element for any added atoms. That with no reservoir has each cell at the potentials that favour it least, of those that the two crystals allow. A relaxation has settled once its forces are under 0.12 eV/Å and the next step promises under 0.03 eV, or once they are under 0.35 eV/Å and two steps have gained under 0.03 eV.", "check_against_measurements": {"summary": "The calculated electron barriers were compared with 84 published values, for cleanly laid metals and a few silicides on 16 semiconductors, and their difference between two semiconductors under one contact was 0.42 eV off (root mean square), or 0.38 eV without two partly finished cases. Diamond, SiC, GaN and ZnO were then set aside, as their barriers had been 0.6 to 1.2 eV off in separate checks of changing the contact, and on the other eleven it was 0.30 eV off, against 0.58 eV for predicting none, with barriers that were 0.16 eV too low on average, and nearly 0.4 eV on ZnS, ZnTe and CdTe. The difference between two contacts on one III–V crystal was worse than predicting none, and so was that between two nitrides or other such compounds on Si or Ge. On Ge, counting a later comparison, six of the seven contacts that were calculated under 0.35 eV measure 0.49 to 0.60. The ordered alloys, InAs, GaSb, AlSb, AlP, BP, BAs, BeTe, CdSe, the polar faces of CdS, compound contacts on any of these but Si and Ge, hole barriers, interface energies and the effect of changing the face are unchecked.", "properties": {"electron barrier": {"bar": "missed, with an error in a change of 0.42 eV, against a bar of 0.40 and 1.50 for predicting no change, once two partly finished cases are counted", "least_change_taken_as_resolved": "0.45 eV"}}, "failed": {"a barrier's change between two contacts on one III–V crystal": "an error in a change of 0.22 eV, against a bar of 0.40 and 0.17 for predicting no change", "a barrier's change between two nitrides or other such compounds on Si or Ge": "an error in a change of 0.36 eV, against a bar of 0.40 and 0.26 for predicting no change"}}, "notes": ["every interface is clean and at 0 K; the search lets the outer 3 to 4 Å of each crystal mix, which for a reactive metal can take up most or all of the contact, as that may be only 11 Å thick", "the search is short and can miss the lowest arrangement, and the barriers have no image lowering or band bending", "the k-mesh is shifted to leave out the zone's centre, so states at a band's very edge aren't sampled; a negative barrier means that the Fermi level lies in the band, and its size is rough", "VASP supplied the band edges' small steps from the k-mesh to the true extrema, and the spin–orbit shift"], "caution": "Some of these results are doubtful; see the notes after them.", "electron_barrier_eV": 1.27, "hole_barrier_eV": 0.67, "hse06_band_gap_eV": 1.95, "interface_energy_J_per_m2": -2.26, "interface_energy_with_no_reservoir_J_per_m2": -1.8, "values_are": "means over the cells", "cells_without_a_result": 0, "barrier_standard_error_eV": 0.34, "barrier_standard_error_is": "from the difference between a cell's two interfaces", "chemical_potentials_against_the_elements_eV": {"B": -0.48, "P": -0.48, "Sc": 0.0}, "cells": [{"contact_face": "(10-11)", "contact_strains_percent": [4.5, -6.1], "area_angstrom2": 58.1, "formula": "B45P52Sc32", "electron_barrier_eV": 1.27, "hole_barrier_eV": 0.67, "interface_energy_J_per_m2": -2.26, "rough_electron_barriers_at_the_semiconductors_upper_and_lower_faces_from_the_field_in_its_middle_eV": [0.93, 1.61], "k_mesh": [4, 4, 1], "largest_force_eV_per_angstrom": 0.108, "relaxation_settled": true, "thickest_mixed_layer_angstrom": 4.2, "contact_atoms": 32, "contact_atoms_over_3.6_angstrom_from_the_semiconductors": 6, "structure_from_the_learned_potential": {"lattice_angstrom": [[-6.409, 0.0, 0.0], [-3.205, -9.064, 0.0], [-1.801, -2.133, 33.448]], "species": ["P", "B", "Sc", "Sc", "Sc", "P", "Sc", "P", "P", "Sc", "P", "Sc", "Sc", "Sc", "P", "B", "B", "P", "P", "P", "B", "B", "B", "P", "B", "P", "B", "P", "B", "P", "B", "P", "B", "P", "B", "P", "B", "P", "B", "P", "B", "P", "B", "P", "B", "P", "B", "P", "B", "P", "B", "P", "B", "P", "B", "P", "B", "P", "B", "P", "B", "P", "B", "P", "B", "P", "B", "P", "B", "P", "B", "P", "B", "P", "B", "P", "B", "P", "B", "P", "B", "P", "B", "P", "B", "P", "B", "B", "P", "P", "P", "P", "B", "B", "P", "P", "B", "B", "P", "B", "B", "P", "Sc", "Sc", "Sc", "Sc", "Sc", "Sc", "P", "P", "P", "Sc", "Sc", "Sc", "Sc", "Sc", "Sc", "Sc", "Sc", "Sc", "Sc", "Sc", "Sc", "Sc", "Sc", "Sc", "Sc", "Sc", "Sc"], "cartesian_positions_angstrom": [[-2.812, -2.129, -12.927], [-8.481, -6.059, -12.459], [-0.732, -1.004, -11.943], [-7.343, -8.426, -11.855], [-4.412, -6.585, -11.737], [-6.874, -5.61, -11.386], [-2.545, -4.059, -11.13], [-5.14, -1.333, -10.463], [-5.304, -8.644, -10.371], [-6.058, -3.557, -9.43], [-3.806, -5.348, -9.203], [-3.107, -8.161, -9.213], [-3.049, -1.577, -8.904], [-6.202, -6.721, -8.844], [-1.61, -3.412, -7.358], [-3.261, -4.549, -7.313], [-6.41, -4.545, -7.278], [-4.802, -3.353, -7.201], [-7.968, -7.956, -7.162], [-4.783, -8.003, -7.117], [-6.395, -9.071, -7.138], [-9.592, -9.065, -7.107], [-8.009, -6.771, -5.592], [-6.409, -1.164, -5.616], [-4.797, -6.771, -5.587], [-3.201, -1.155, -5.607], [-4.808, -2.265, -5.582], [-6.407, -5.635, -5.657], [-1.605, -2.3, -5.643], [-3.201, -5.663, -5.66], [-6.409, -4.532, -4.006], [-8.012, -7.931, -4.006], [-3.205, -4.532, -4.006], [-4.807, -7.931, -4.006], [-3.205, 0.0, -4.006], [-4.807, -3.399, -4.006], [0.0, 0.0, -4.006], [-1.602, -3.399, -4.006], [-4.807, -2.266, -2.403], [-6.409, -5.665, -2.403], [-1.602, -2.266, -2.403], [-3.205, -5.665, -2.403], [-4.807, -6.798, -2.403], [-3.205, -1.133, -2.403], [-8.012, -6.798, -2.403], [-6.409, -1.133, -2.403], [-3.205, 0.0, -0.801], [-4.807, -3.399, -0.801], [0.0, 0.0, -0.801], [-1.602, -3.399, -0.801], [-3.205, -4.532, -0.801], [-4.807, -7.931, -0.801], [-6.409, -4.532, -0.801], [-8.012, -7.931, -0.801], [-4.807, -6.798, 0.801], [-3.205, -1.133, 0.801], [-8.012, -6.798, 0.801], [-6.409, -1.133, 0.801], [-1.602, -2.266, 0.801], [-3.205, -5.665, 0.801], [-4.807, -2.266, 0.801], [-6.409, -5.665, 0.801], [-3.205, -4.532, 2.403], [-4.807, -7.931, 2.403], [-6.409, -4.532, 2.403], [-8.012, -7.931, 2.403], [0.0, 0.0, 2.403], [-1.602, -3.399, 2.403], [-3.205, 0.0, 2.403], [-4.807, -3.399, 2.403], [-1.602, -2.266, 4.006], [-3.205, -5.665, 4.006], [-4.807, -2.266, 4.006], [-6.409, -5.665, 4.006], [-8.012, -6.798, 4.006], [-6.409, -1.133, 4.006], [-4.807, -6.798, 4.006], [-3.205, -1.133, 4.006], [-0.005, 0.021, 5.6], [-1.608, -3.424, 5.581], [-3.203, 0.02, 5.615], [-4.806, -3.415, 5.588], [-6.416, -4.547, 5.619], [-8.012, -7.908, 5.637], [-3.204, -4.551, 5.616], [-4.81, -7.911, 5.634], [-4.804, -2.24, 7.123], [-1.608, -2.269, 7.118], [-6.426, -1.154, 7.158], [-3.195, -1.138, 7.204], [-3.223, -5.658, 7.288], [-6.403, -5.656, 7.298], [-4.811, -6.818, 7.3], [-8.022, -6.804, 7.306], [-4.806, -3.311, 8.748], [-1.614, -3.308, 8.776], [-3.248, -4.448, 8.849], [-6.351, -4.428, 8.843], [-8.024, -8.146, 8.841], [-6.451, -0.187, 8.782], [-3.201, -0.144, 8.855], [-4.826, -8.013, 8.935], [-7.992, -5.745, 9.835], [-4.64, -5.536, 10.7], [-6.418, -2.591, 10.672], [-3.254, -2.396, 10.626], [-3.169, -8.555, 10.948], [-6.52, -8.189, 11.122], [-1.734, -0.946, 12.084], [-8.788, -6.505, 12.199], [-4.828, -3.51, 12.539], [-6.508, -5.393, 13.272], [-6.765, -2.114, 13.845], [-4.657, -7.946, 13.751], [-3.076, -4.814, 14.037], [-3.58, -1.529, 13.877], [-8.042, -7.853, 14.287], [-5.08, -3.57, 16.104], [-6.072, -0.584, 16.476], [-3.924, -6.691, 16.472], [-1.936, -2.814, 16.456], [-6.165, -8.869, 16.72], [-7.196, -5.861, 16.545], [-3.102, -4.701, 18.489], [-4.228, -1.871, 18.879], [-8.458, -7.776, 19.262], [-6.591, -3.834, 19.007], [-1.232, -0.832, 19.193], [-5.229, -6.818, 19.303]]}, "structure_relaxed_in_r2scan": {"lattice_angstrom": [[-6.409, 0.0, 0.0], [-3.205, -9.064, 0.0], [-1.749, -2.064, 33.459]], "species": ["P", "B", "Sc", "Sc", "Sc", "P", "Sc", "P", "P", "Sc", "P", "Sc", "Sc", "Sc", "P", "B", "B", "P", "P", "P", "B", "B", "B", "P", "B", "P", "B", "P", "B", "P", "B", "P", "B", "P", "B", "P", "B", "P", "B", "P", "B", "P", "B", "P", "B", "P", "B", "P", "B", "P", "B", "P", "B", "P", "B", "P", "B", "P", "B", "P", "B", "P", "B", "P", "B", "P", "B", "P", "B", "P", "B", "P", "B", "P", "B", "P", "B", "P", "B", "P", "B", "P", "B", "P", "B", "P", "B", "B", "P", "P", "P", "P", "B", "B", "P", "P", "B", "B", "P", "B", "B", "P", "Sc", "Sc", "Sc", "Sc", "Sc", "Sc", "P", "P", "P", "Sc", "Sc", "Sc", "Sc", "Sc", "Sc", "Sc", "Sc", "Sc", "Sc", "Sc", "Sc", "Sc", "Sc", "Sc", "Sc", "Sc", "Sc"], "cartesian_positions_angstrom": [[-2.803, -2.09, -12.96], [-8.504, -6.07, -12.49], [-0.74, -1.009, -11.91], [-7.344, -8.449, -11.826], [-4.442, -6.512, -11.577], [-6.927, -5.647, -11.36], [-2.537, -4.02, -11.17], [-5.178, -1.313, -10.413], [-5.315, -8.642, -10.341], [-6.04, -3.58, -9.458], [-3.788, -5.332, -9.204], [-3.125, -8.134, -9.196], [-3.094, -1.573, -8.849], [-6.21, -6.737, -8.774], [-1.607, -3.426, -7.355], [-3.256, -4.552, -7.313], [-6.396, -4.562, -7.293], [-4.789, -3.356, -7.203], [-7.971, -7.94, -7.148], [-4.767, -8.004, -7.101], [-6.394, -9.052, -7.129], [-9.572, -9.066, -7.102], [-8.006, -6.762, -5.586], [-6.404, -1.169, -5.616], [-4.801, -6.772, -5.582], [-3.2, -1.145, -5.598], [-4.8, -2.267, -5.586], [-6.403, -5.634, -5.646], [-1.608, -2.299, -5.653], [-3.204, -5.662, -5.66], [-6.409, -4.532, -4.006], [-8.012, -7.931, -4.006], [-3.205, -4.532, -4.006], [-4.807, -7.931, -4.006], [-3.205, 0.0, -4.006], [-4.807, -3.399, -4.006], [0.0, 0.0, -4.006], [-1.602, -3.399, -4.006], [-4.807, -2.266, -2.403], [-6.409, -5.665, -2.403], [-1.602, -2.266, -2.403], [-3.205, -5.665, -2.403], [-4.807, -6.798, -2.403], [-3.205, -1.133, -2.403], [-8.012, -6.798, -2.403], [-6.409, -1.133, -2.403], [-3.205, 0.0, -0.801], [-4.807, -3.399, -0.801], [0.0, 0.0, -0.801], [-1.602, -3.399, -0.801], [-3.205, -4.532, -0.801], [-4.807, -7.931, -0.801], [-6.409, -4.532, -0.801], [-8.012, -7.931, -0.801], [-4.807, -6.798, 0.801], [-3.205, -1.133, 0.801], [-8.012, -6.798, 0.801], [-6.409, -1.133, 0.801], [-1.602, -2.266, 0.801], [-3.205, -5.665, 0.801], [-4.807, -2.266, 0.801], [-6.409, -5.665, 0.801], [-3.205, -4.532, 2.403], [-4.807, -7.931, 2.403], [-6.409, -4.532, 2.403], [-8.012, -7.931, 2.403], [0.0, 0.0, 2.403], [-1.602, -3.399, 2.403], [-3.205, 0.0, 2.403], [-4.807, -3.399, 2.403], [-1.602, -2.266, 4.006], [-3.205, -5.665, 4.006], [-4.807, -2.266, 4.006], [-6.409, -5.665, 4.006], [-8.012, -6.798, 4.006], [-6.409, -1.133, 4.006], [-4.807, -6.798, 4.006], [-3.205, -1.133, 4.006], [-0.002, 0.017, 5.614], [-1.604, -3.423, 5.579], [-3.198, 0.018, 5.619], [-4.805, -3.416, 5.584], [-6.415, -4.549, 5.62], [-8.01, -7.913, 5.636], [-3.201, -4.551, 5.617], [-4.805, -7.912, 5.631], [-4.798, -2.238, 7.104], [-1.604, -2.272, 7.113], [-6.423, -1.153, 7.179], [-3.186, -1.137, 7.201], [-3.222, -5.656, 7.283], [-6.391, -5.658, 7.289], [-4.806, -6.819, 7.297], [-8.018, -6.817, 7.307], [-4.797, -3.286, 8.719], [-1.607, -3.283, 8.763], [-3.242, -4.429, 8.848], [-6.341, -4.418, 8.855], [-8.022, -8.179, 8.846], [-6.45, -0.209, 8.845], [-3.194, -0.178, 8.885], [-4.834, -7.997, 8.917], [-7.98, -5.753, 9.732], [-4.659, -5.52, 10.663], [-6.381, -2.445, 10.601], [-3.263, -2.366, 10.613], [-3.237, -8.453, 11.014], [-6.55, -8.217, 11.14], [-1.731, -0.941, 12.096], [-8.608, -6.434, 12.142], [-4.839, -3.548, 12.428], [-6.47, -5.396, 13.334], [-6.719, -2.104, 13.831], [-4.803, -8.04, 13.902], [-3.115, -4.828, 14.009], [-3.587, -1.582, 13.846], [-8.136, -7.924, 14.232], [-5.079, -3.573, 16.179], [-6.14, -0.625, 16.53], [-3.919, -6.726, 16.502], [-1.949, -2.845, 16.394], [-6.225, -8.91, 16.705], [-7.176, -5.899, 16.52], [-3.079, -4.671, 18.461], [-4.203, -1.854, 18.903], [-8.43, -7.749, 19.285], [-6.577, -3.802, 19.011], [-1.212, -0.79, 19.261], [-5.197, -6.812, 19.307]]}}], "notes_on_the_results": {"notes": ["in cell 1 the two interfaces together are rich in the semiconductor's anions, as the search could choose among a face's endings and add atoms; a real contact with fewer to draw on could have another barrier", "at hole barriers under 0.37 eV the Fermi level is inside r²SCAN's own valence band, whose holes may hold the barrier up", "in its cell the two crystals have mixed, so the interface isn't abrupt: the barrier there is that of the mixed layer found, and not of the contact's own crystal and face, and the interface energy includes the heat of that reaction, as far as this thin cell and short search let it go", "the search could add or remove atoms at the chemical potentials given, as if from a reservoir, and the interface energy includes what that gained; had the two crystals been their only source, with pure elements left over, the same cells would give −1.80 J/m², or less if those elements reacted in turn"]}, "run_times": ["structure search with the learned potential PET-MAD (129 atoms): 708 s on 16 vCPUs (AMD EPYC).", "r²SCAN relaxation in our DFT code (129 atoms): 89 s on 16 vCPUs (AMD EPYC).", "r²SCAN single point in our DFT code (129 atoms): 428 s on 16 vCPUs (AMD EPYC)."]}